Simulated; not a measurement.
{"formula": "TiSnS2", "space_group": "P3m1", "property": "Mössbauer parameters", "of": {"nucleus": "119Sn"}, "method": {"name": "r²SCAN+rVV10", "program": "dft", "known_error": "In our tests its isomer shifts missed 27 measured ones by 0.12 mm/s on average, and its splittings were typically a quarter off, and too large for tin(II)."}, "notes": ["The parameters are for atoms at rest. Velocities are for the γ ray of 23.87 keV. The splitting has the sign of eQVzz, for the excited level's tabulated quadrupole moment Q of −132 mb (Stone, IAEA, INDC(NDS)-0833, 2021).", "The isomer shift is against CaSnO₃ or SnO₂, from the density at the nucleus by a straight line that is fitted to the measured shifts of 27 sites. How well it ranks similar crystals hasn't been tested.", "Spin–orbit coupling is left out, which can move the gradients at and beside Sn. In our tests it moved some heavy elements' by next to nothing, and Bi's in Bi₂Se₃ by over half."], "caution": "The crystal's structure or ground state is in some doubt; see the notes after the results.", "structure": {"cell": {"a": 3.373, "c": 8.369}, "sites": [["Ti", "1a", 0, 0, 0], ["Sn", "1b", "1/3", "2/3", 0.4932], ["S", "1b", "1/3", "2/3", 0.1741], ["S", "1c", "2/3", "1/3", 0.8281]], "relaxed_in": "r²SCAN+rVV10", "starting_structure": "a calculated one from the Alexandria database"}, "values": {"sites": {"Sn": {"isomer_shift_mm_per_s": 3.11, "quadrupole_splitting_mm_per_s": -1.43, "Vzz_1e21_V_per_m2": 17.3, "asymmetry": 0, "Vzz_axis": "along c (towards a neighbouring S)"}}}, "ground_state": {"method": "r²SCAN+rVV10", "program": "dft", "energy_above_hull_meV_per_atom": 53, "magnetic_order": "none"}, "notes_on_the_results": {"notes": ["By Löwdin's projections, Sn's valence shell holds 1.74 s and 2.04 p electrons, of which the p orbital along the axis of Vzz holds 0.53 electrons, and the two across it 0.76 each on average. These counts move charge from anions to cations, so they compare only between sites with like neighbours, and to about 0.03 electron. In our tests such counts followed large changes of a gradient, but not always those of about 10%. In a few test crystals an s electron was worth about +3.6 mm/s of shift, and a p electron −0.4.", "The remaining notes are on the crystal's structure and ground state.", "Another structure of this formula, one from Alexandria in space group R-3m, lies 22 meV per atom below the crystal."]}, "run_times": {"this_property": ["r²SCAN+rVV10 single point with electric field gradients, 2 runs (4 atoms): 10 s (4,608 k-points) and 19 s (11,979 k-points) on 16 vCPUs (AMD EPYC).", "r²SCAN+rVV10 single point (4 atoms, 3,087 k-points): 40 s on 4 vCPUs (Intel Xeon).", "Together these used 10 vCPU-minutes."]}}